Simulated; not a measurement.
{"formula": "Cs2RuBr5Cl", "space_group": "I4mm", "property": "relaxed structure and formation energy", "method": {"name": "r²SCAN+rVV10", "program": "dft"}, "notes": ["A learned potential took the relaxation's first steps, and DFT finished it. No distortion of lower symmetry was looked for, except any that an order of spins or orbitals brings, so the crystal may be unstable against one.", "The hull is built from a list of measured and predicted phases of these elements, in the same method. Most of those were relaxed by a learned potential and then loosely by DFT, which in a few left the potential's cell as it was.", "In our tests the cohesive energies of 22 transition metals missed by 0.4 eV per atom on average, and a compound carries its elements' errors in proportion.", "A label such as Br1 counts that element's sites, in the structure's order.", "The formation energy is relative to bcc Cs, hcp Ru, solid Br₂ and Cl₂ molecules.", "Our list of phases has no other structure of this formula, so none was compared.", "Its gap is called direct or indirect in the zone of the magnetic cell, which is twice as large as the crystal's primitive cell and folds its bands.", "Without a U, the gap in r²SCAN+rVV10 of a compound with moments on an open d shell can be several times too narrow.", "The calculation leaves out spin–orbit coupling, which is strong on Ru, and can change or remove the moments, and with them the order and any gap.", "r²SCAN+rVV10 can choose the wrong magnetic order, or give one to a crystal that really has none."], "structure": {"cell": {"a": 7.527, "c": 10.282}, "sites": [["Cs", "4b", 0, 0.5, 0], ["Ru", "2a", 0, 0, 0.2492], ["Br", "2a", 0, 0, 0.4892], ["Br", "8c", 0.2362, 0.2362, 0.2499], ["Cl", "2a", 0, 0, 0.0234]], "relaxed_in": "r²SCAN+rVV10", "before_relaxation": {"source": "a calculated one from the Alexandria database", "space_group": "I4mm", "cell": {"a": 7.692, "c": 11.003}, "sites": [["Cs", "4b", 0, 0.5, 0], ["Ru", "2a", 0, 0, 0.2494], ["Br", "2a", 0, 0, 0.4777], ["Br", "8c", 0.2315, 0.2315, 0.2496], ["Cl", "2a", 0, 0, 0.0347]]}}, "values": {"formation_energy_eV_per_atom": -1.281, "energy_above_hull_meV_per_atom": 3, "cohesive_energy_eV_per_atom": 3.17, "band_gap_eV": 0.34, "gap_is_direct": false, "least_direct_gap_eV": 0.38, "density_g_per_cm3": 4.57, "volume_Å3_per_atom": 32.36, "magnetic_order": "antiferromagnetic", "kind_of_order_is_decided_in_this_method": true, "net_moment_μB_per_formula_unit": 0.0, "dimensions_of_bonding": 3, "is_polar": true, "nearest_neighbours_Å": {"Ru–Cl": 2.32, "Ru–Br": 2.47, "Cs–Br": 3.7}, "neighbours": {"Cs": "10 Br (8 at 3.70 and 2 at 3.77 Å) and 2 Cl at 3.77 Å [CsBr₁₀Cl₂ cuboctahedron]", "Ru": "1 Cl at 2.32 Å and 5 Br (1 at 2.47 and 4 at 2.51 Å) [RuClBr₅ octahedron]", "Br1": "1 Ru at 2.47 Å and 4 Cs at 3.77 Å", "Br2": "1 Ru at 2.51 Å and 4 Cs at 3.70 Å", "Cl": "1 Ru at 2.32 Å and 4 Cs at 3.77 Å"}, "lowest_mixture_of_other_formulas": [{"formula": "Cs2RuBr6", "space_group": "Fm-3m", "share_of_atoms": 0.833, "formation_energy_eV_per_atom": -1.218, "structure_is_from": "Alexandria"}, {"formula": "Cs2RuCl6", "space_group": "Fm-3m", "share_of_atoms": 0.167, "formation_energy_eV_per_atom": -1.617, "structure_is_by_analogy": true}], "energy_above_that_mixture_meV_per_atom": 3}, "notes_on_the_results": {"on_the_method": {"known_error": "On compounds with a large volume per atom in our tests, it missed measured formation enthalpies by 0.06 eV per atom and volumes by 1.7% on average. Its competing phases and elements may have used any of our builds. Put on one zero, their energies agreed within 0.13 meV per atom in nine of ten, but about one magnetic run in fifty ended in another state."}}, "run_times": {"relaxation_and_ground_state": ["The learned potential PET-MAD, first guess at the structure, which DFT may not use (9 atoms): 14 s on 4 vCPUs (AMD EPYC).", "r²SCAN+rVV10 single point, 7 runs: from 6 s (9 atoms, 75 k-points, light settings) to 28 s (9 atoms, 128 k-points, spin-polarised) on 4 vCPUs, summing to 2.0 min.", "r²SCAN+rVV10 single point, 2 runs (18 atoms, spin-polarised): 9 s (64 k-points) and 13 s (32 k-points, light settings) on 16 vCPUs.", "r²SCAN+rVV10 relaxation (9 atoms, 75 k-points, spin-polarised, 6 steps): 18 s on 16 vCPUs (Intel Xeon).", "r²SCAN+rVV10 single point with band energies, 2 runs (18 atoms, 64 k-points, spin-polarised): 15 s (bands at 23 k-points) and 23 s (bands at 43 k-points) on 16 vCPUs (AMD EPYC).", "Together these used 30 vCPU-minutes."]}}